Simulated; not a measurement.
{"formula": "Y8AuGe3Te4", "space_group": "R-3m", "property": "Bader charges", "method": {"name": "r²SCAN+rVV10, with Bader's analysis of the density", "program": "our DFT code", "known_error": "In our tests on over 100 crystals, our DFT code's and VASP's mean charges of an element differed by 0.01 e in the median, and by about 0.3 e at most, in perchlorates, where our DFT code's match a calculation with all the electrons."}, "notes": ["A Bader charge is not an oxidation state: in a salt it's usually smaller, and in an alloy it also counts how the atoms share the space.", "Our own script averages the atoms' charges, and gives any maximum of the density on a bond between two like atoms of a non-metal or metalloid to those atoms.", "Electrons between the atoms, as in an electride, count as an atom's unless the density has a maximum there.", "The values leave out spin–orbit coupling."], "values": {"mean_charges_e": {"Y": 1.73, "Au": -1.82, "Ge": -2.11, "Te": -1.42}, "mean_basin_volumes_Å3": {"Y": 16.6, "Au": 36.3, "Ge": 35.7, "Te": 40.4}}, "structure": {"cell": {"a": 8.44, "c": 21.277}, "sites": [["Y", "6c", 0, 0, 0.2604], ["Y", "18h", 0.1634, 0.8366, 0.592], ["Au", "3a", 0, 0, 0], ["Ge", "9e", 0.5, 0, 0], ["Te", "3b", 0, 0, 0.5], ["Te", "9d", 0.5, 0, 0.5]], "relaxed_in": "r²SCAN+rVV10", "starting_structure": "a calculated one from the Alexandria database"}, "ground_state": {"method": "r²SCAN+rVV10", "program": "our DFT code", "energy_above_hull_meV_per_atom": 51, "magnetic_order": "none"}, "run_times": {"this_property": ["Our DFT code, r²SCAN+rVV10 single point with Bader charges (16 atoms, 8×8×8 k-mesh): 36 s on 16 vCPUs (Intel Xeon)."]}}